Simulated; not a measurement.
{"formula": "Ca5As3", "space_group": "P6_3/mcm", "property": "surface energy and work function", "of": {"face": "(0 0 0 1)", "terminations": ["2 Ca, with Ca3As3 at 1.68 Å beneath it as cut", "Ca3As3, with 2 Ca at 1.68 Å beneath it as cut"]}, "method": {"name": "r²SCAN+rVV10 on a slab", "program": "dft", "known_error": "In our r²SCAN tests on four faces of Fe and Ni, work functions were 0.25 to 1.0 eV too low, and Fe's mean surface energy matched measurement; other magnets' are untested."}, "notes": ["The slab was started in the crystal's magnetic order, and no other was tried at the face.", "The surface stress is rough: in our test on one face of a metal, it went from 0.8 to 1.9 N/m with the mesh and the thickness.", "The cut breaks 9.7 Ca–As (3.11 Å) bonds per nm², besides 9.7 Ca–As (3.55 Å) contacts, for the two new faces together.", "The slab's two sides differ, so its energy and stress are their means, and any pair of numbers is in the order of the terminations.", "The slab is bare and stoichiometric. A learned potential (PET-OMat) chose its cut and starting positions, from which r²SCAN+rVV10 relaxed it, with its middle held. A reconstruction may have been missed, and no other thickness was tried."], "caution": "The crystal's structure or ground state is in some doubt; see the notes after the results.", "structure": {"cell": {"a": 8.458, "c": 6.722}, "sites": [["Ca", "4d", "1/3", "2/3", 0], ["Ca", "6g", 0.2538, 0, 0.25], ["As", "6g", 0.6106, 0, 0.25]], "relaxed_in": "r²SCAN+rVV10", "starting_structure": "a calculated one from the Materials Project", "slab": {"atoms": 32, "thickness_A": 13.4, "surface_cell": {"a": 8.46, "b": 8.46, "gamma": 120.0}}}, "values": {"mean_surface_energy_J_per_m2": 0.79, "work_function_eV": [2.95, 3.17], "mean_tensile_surface_stress_averaged_over_directions_N_per_m": 0.4, "outer_atoms_move_out_from_slab_middle_A": [{"Ca": 0.12}, {"Ca": 0.13, "As": -0.3}]}, "ground_state": {"method": "r²SCAN+rVV10", "program": "dft", "energy_above_hull_meV_per_atom": 0, "magnetic_order": "ferromagnetic", "kind_of_order_is_decided_in_this_method": false}, "notes_on_the_results": {"notes": ["Another cut of this face gives 0.75 J/m².", "The remaining notes are on the crystal's structure and ground state.", "The magnetic order is undecided, since a rougher run with opposed spins, which are slight within the atomic spheres, ended near or below parallel spins and wasn't followed up. DFT often gives a metal weak moments that the real one lacks, so this one's may not be real."]}, "run_times": {"this_property": ["The learned potential PET-OMat, first guess at the structure, which DFT may not use (16 atoms): 14 s on 4 vCPUs (AMD EPYC).", "The learned potential PET-OMat, screening and relaxations of candidate slabs, 3 runs (at most 96 atoms): from 1.8 min (1 face) to 5.7 min (12 faces) on 16 vCPUs (AMD EPYC), summing to 9.7 min.", "r²SCAN+rVV10 relaxation in a fixed cell, 6 runs (spin-polarised, cell with vacuum): from 65 s (32 atoms, 25 k-points, 6 steps) to 12 min (48 atoms, 20 k-points, 6 steps) on 16 vCPUs, summing to 25 min.", "r²SCAN+rVV10 single point, 8 runs (spin-polarised): from 44 s (16 atoms, 490 k-points) to 3.6 min (48 atoms, 35 k-points, cell with vacuum) on 16 vCPUs, summing to 18 min.", "r²SCAN+rVV10 single point with band energies (32 atoms, 49 k-points, bands at 7 k-points, spin-polarised, cell with vacuum): 3.5 min on 16 vCPUs (Intel Xeon).", "Together these used 15 vCPU-hours.", "These runs were for 5 cuts of its faces together."]}}